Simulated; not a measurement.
{"formula": "SmB3O6", "space_group": "C2/c", "property": "Seebeck coefficient against doping and temperature", "of": {"carriers": "electrons"}, "method": {"name": "Boltzmann equation at a constant relaxation time, on r²SCAN's bands with spin–orbit coupling", "program": "VASP 6.6.1 and BoltzTraP2 26.3.1", "known_error": "In our only tests with gaps over 1 eV in r²SCAN, on three oxides and TiCoSb, whose gaps reach 2.2 eV, it fell short of all 14 measured coefficients, typically by a third."}, "notes": ["The bands are VASP's, with its own PAW files, since our DFT code can't give spin–orbit coupling with the PAW files that we made to hold 4f in the core. So their gap without the coupling can differ from the ground state's.", "BoltzTraP2 interpolated the bands from 305 k-points that symmetry leaves distinct, and misses further points near the edges by about 1 meV.", "Each mass is that of one parabolic band with as many electrons and the same conductivity or Seebeck coefficient.", "The values without an axis are for grains of all orientations side by side. In so low a symmetry the axes are the conductivity's principal ones, which are found anew at each doping and temperature.", "While one sign of carrier conducts, the coefficient depends on how the relaxation time changes with energy, and not on its length. The second set of values has scattering in proportion to the density of states, which in doped crystals missed measurements by more, nearly always falling short, and sometimes had the wrong sign.", "Doping only moves the Fermi level in the static crystal's bands, which is crude at 10²¹ per cm³. Phonon drag and polarons are left out, and whether the crystal can be so doped or so heated isn't calculated.", "The remaining notes are on the crystal's structure and ground state.", "A real form can lie above another if it is made at high pressure or temperature. DFT can also misrank two forms, as r²SCAN puts rutile above anatase, and hcp Co above bcc.", "Sm is calculated as trivalent, with its 4f electrons held in the core, so their moment and levels are left out. Its PAW file is pslibrary's, regenerated with an added f projector that was set by agreement with VASP.", "Sm's empty 4f level may really lie below the conduction band, and narrow the gap.", "The gap in r²SCAN is usually too narrow, unless a real 4f level lies inside it."], "caution": "Some of these results are doubtful; see the notes after them.", "values": {"net_doping_per_cm3": [1e+18, 1e+19, 1e+20, 1e+21], "seebeck_coefficient_microvolt_per_K": {"300 K": [-709, -511, -313, -124], "600 K": [-768, -570, -372, -174], "900 K": [-798, -599, -401, -202]}, "seebeck_coefficient_with_scattering_by_density_of_states_microvolt_per_K": {"300 K": [-677, -479, -285, -110], "600 K": [-754, -556, -358, -166], "900 K": [-788, -590, -392, -194]}, "seebeck_coefficient_by_axis_microvolt_per_K": {"best conducting": {"300 K": [-703, -505, -307, -115], "600 K": [-757, -559, -361, -162], "900 K": [-786, -587, -389, -189]}, "second": {"300 K": [-720, -522, -324, -133], "600 K": [-779, -580, -382, -183], "900 K": [-807, -609, -410, -211]}, "third": {"300 K": [-702, -504, -309, -136], "600 K": [-783, -585, -387, -193], "900 K": [-816, -618, -419, -220]}}, "conductivity_over_relaxation_time_1e18_per_ohm_m_s": {"300 K": [0.012, 0.12, 1.2, 11], "600 K": [0.011, 0.11, 1.1, 10], "900 K": [0.0095, 0.095, 0.95, 9.1]}, "conductivity_over_relaxation_time_by_axis_1e18_per_ohm_m_s": {"best conducting": {"300 K": [0.02, 0.2, 1.9, 18], "600 K": [0.016, 0.16, 1.6, 15], "900 K": [0.014, 0.14, 1.4, 13]}, "second": {"300 K": [0.012, 0.12, 1.2, 13], "600 K": [0.012, 0.12, 1.2, 12], "900 K": [0.011, 0.11, 1.1, 11]}, "third": {"300 K": [0.0038, 0.038, 0.37, 3.4], "600 K": [0.0035, 0.035, 0.35, 3.5], "900 K": [0.0034, 0.034, 0.34, 3.4]}}, "fermi_level_above_the_conduction_band_bottom_eV": {"300 K": [-0.15, -0.09, -0.03, 0.05], "600 K": [-0.35, -0.23, -0.11, 0.02], "900 K": [-0.57, -0.39, -0.21, -0.02]}, "conductivity_mass_in_electron_masses": {"300 K": [2.4, 2.4, 2.4, 2.5], "600 K": [2.6, 2.6, 2.6, 2.8], "900 K": [3.0, 3.0, 3.0, 3.1]}, "seebeck_mass_in_electron_masses": {"300 K": [5.3, 5.3, 5.3, 4.7], "600 K": [4.2, 4.2, 4.2, 3.8], "900 K": [3.5, 3.5, 3.5, 3.2]}, "highest_power_factor_over_relaxation_time_1e10_W_per_m_K2_s": {"300 K": 19, "600 K": 31, "900 K": 37}, "doping_at_that_power_factor_per_cm3": {"300 K": 6e+20, "600 K": 9e+20, "900 K": 1e+21}, "seebeck_coefficient_at_that_power_factor_microvolt_per_K": {"300 K": -166, "600 K": -180, "900 K": -202}, "gap_of_these_bands_eV": 6.27}, "structure": {"cell": {"a": 9.711, "b": 8.047, "c": 6.284, "beta": 126.3}, "sites": [["Sm", "4e", 0, 0.1995, 0.25], ["B", "4e", 0, 0.7796, 0.25], ["B", "8f", 0.2251, 0.4347, 0.0864], ["O", "8f", 0.1051, 0.1104, 0.7092], ["O", "8f", 0.1018, 0.3127, 0.9945], ["O", "8f", 0.2003, 0.4092, 0.503]], "relaxed_in": "r²SCAN", "starting_structure": "a measured one from the Crystallography Open Database"}, "ground_state": {"method": "r²SCAN", "program": "our DFT code", "energy_above_hull_meV_per_atom": 17, "magnetic_order_without_4f_moments": "none"}, "notes_on_the_results": {"notes": ["The bands have a gap of 6.27 eV, against a gap of 6.29 eV without spin–orbit coupling. The 4f electrons of Sm are held in the core. That leaves out their moments, which would scatter the carriers, and their levels, which may lie in the gap and trap them.", "Within 0.3 eV of their bottom, the conduction bands have minima at the zone-boundary point k = (0.5, 0.5, 0) (2 valleys). Here k is in the reciprocal axes of the conventional cell. Valleys with a barrier of under 15 meV between them count as one.", "The highest power factor is sought among the dopings of 10¹⁷ to 10²¹ per cm³ that give the coefficient the carriers' own sign, and leave the Fermi level within 0.5 eV of the gap. At 900 K it is still rising at one of those limits.", "The remaining notes are on the crystal's structure and ground state.", "The crystal lies 17 meV per atom above another structure of this formula, one from the Materials Project in space group Pnma."]}, "run_times": {"this_property": ["VASP, r²SCAN single point (20 atoms, 3×3×3 k-mesh, light settings): 85 s on 4 vCPUs (AMD EPYC).", "VASP, r²SCAN single point (20 atoms, 96 k-points): 2.7 min on 16 vCPUs (AMD EPYC).", "VASP, r²SCAN single point with band energies (20 atoms, 45 k-points, bands at 166 k-points): 3.9 min on 16 vCPUs (Intel Xeon).", "VASP, r²SCAN+SOC single point with band energies, 2 runs (20 atoms, 45 k-points): 24 min (bands at 68 k-points) and 77 min (bands at 277 k-points) on 16 vCPUs (AMD EPYC).", "BoltzTraP2, band interpolation and Boltzmann transport (20 atoms, 14 bands, 305 irreducible k-points): 6 s on 4 vCPUs (AMD EPYC).", "BoltzTraP2, band interpolation and search for valleys (20 atoms, 14 bands, 305 irreducible k-points): 2 s on 4 vCPUs (AMD EPYC).", "Together these used 29 vCPU-hours."]}}